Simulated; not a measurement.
{"formula": "CaYP7O20", "space_group": "C2/c", "property": "effective masses", "method": {"name": "r²SCAN without spin–orbit coupling or phonons, as the bare bands' conductivity masses, averaged over each edge's carriers at 300 K", "program": "The DFT code and BoltzTraP2 26.3.1", "known_error": "We have no test on bands as narrow as its holes', whose masses depend strongly on the functional, and whose real carriers often hop as small polarons, while in our tests the electrons' masses of 12 semiconductors were 8% off HSE06's."}, "notes": ["A carrier's mass is the harmonic mean over directions.", "The distance to the next band is the least at one k-point, among the states within 0.1 eV of the edge.", "A density-of-states mass gives the effective density of states at 300 K, and can lie under the conductivity mass where a band isn't parabolic.", "Values are capped at 50 mₑ. A heavier mass is only rough, and the interpolation's noise can make it far too light.", "Coordinates of k are in the reciprocal axes of the conventional cell.", "The remaining notes are on the crystal's structure and ground state.", "The gap in r²SCAN is typically 20 to 30% too narrow, by our tests."], "structure": {"cell": {"a": 24.846, "b": 6.9, "c": 10.728, "beta": 107.54}, "sites": [["Ca", "4a", 0, 0, 0], ["Y", "4c", 0.25, 0.25, 0], ["P", "4e", 0, 0.6428, 0.25], ["P", "8f", 0.0874, 0.3683, 0.2424], ["P", "8f", 0.1401, 0.121, 0.4617], ["P", "8f", 0.1784, 0.4273, 0.6702], ["O", "8f", 0.0112, 0.2581, 0.6392], ["O", "8f", 0.0521, 0.4922, 0.3123], ["O", "8f", 0.0558, 0.217, 0.156], ["O", "8f", 0.0818, 0.0658, 0.4504], ["O", "8f", 0.1155, 0.4795, 0.6721], ["O", "8f", 0.139, 0.296, 0.3589], ["O", "8f", 0.1691, 0.2242, 0.5994], ["O", "8f", 0.1817, 0.024, 0.9449], ["O", "8f", 0.1957, 0.426, 0.0887], ["O", "8f", 0.2148, 0.3954, 0.8062]], "relaxed_in": "r²SCAN", "starting_structure": "a calculated one from the Materials Project"}, "values": {"electron_mass_mₑ": 0.58, "electron_masses_by_direction_mₑ": {"at 16° from the normal to the bc plane": 0.59, "across that direction": 0.58}, "electron_density_of_states_mass_mₑ": 0.57, "effective_density_of_conduction_states_at_300_K_per_cm3": 1.1e+19, "conduction_bottom_at": "Γ", "distance_to_the_next_conduction_band_eV": 0.69, "hole_mass_mₑ": 25, "hole_masses_by_direction_mₑ": {"along c": 12, "along b": 37, "normal to the bc plane": "over 50"}, "hole_density_of_states_mass_mₑ": 11, "effective_density_of_valence_states_at_300_K_per_cm3": 9.8e+20, "valence_top_at": "zone-boundary point k = (0.5, 0.5, 0)", "distance_to_the_next_valence_band_eV": 0.0}, "ground_state": {"method": "r²SCAN", "program": "dft", "energy_above_hull_meV_per_atom": 3, "magnetic_order": "none"}, "notes_on_the_results": {"notes": ["Holes, whose edge lies at the zone-boundary point k = (0.5, 0.5, 0): 11.6 mₑ along c, 36.8 along b and 190 normal to the bc plane, with a harmonic mean of 25.3. Their density-of-states mass, with all bands and valleys, is 11.5 mₑ. At the edge's own wavevector, the next band lies 0.08 eV lower. Among the states within 0.1 eV of the edge, that vertical distance falls to zero."]}, "run_times": {"this_property": ["r²SCAN single point with band energies, 6 runs (58 atoms, 15 k-points): from 11 s (bands at 1 k-point) to 2.6 min (bands at 320 k-points) on 16 vCPUs (AMD EPYC), summing to 7.4 min.", "BoltzTraP2, band interpolation and Boltzmann transport (58 atoms, 12 bands, 306 irreducible k-points): 4 s on 4 vCPUs (AMD EPYC).", "Together these used 2.0 vCPU-hours."]}}